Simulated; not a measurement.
{"formula": "PrSn2", "space_group": "Cmmm", "property": "surface energy and work function", "of": {"face": "(0 0 1)", "termination": "half a plane of Pr2Sn, with 3 Sn at 2.29 Å beneath it as cut"}, "method": {"name": "r²SCAN on a slab", "program": "our DFT code", "known_error": "In our r²SCAN tests, work functions were 0.2 eV too low on average and up to 0.7 (37 faces of 16 crystals), and five elements' mean surface energies within 21% of measurement; compounds' are untested."}, "notes": ["The surface stress is rough: in our test on one face of a metal, it went from 0.8 to 1.9 N/m with the mesh and the thickness.", "The cut leaves half of one plane on each side, and a face that ends in a whole plane can have very different values.", "The cut breaks 21.3 Pr–Sn (3.30 to 3.61 Å) and 5.3 Sn–Sn (3.20 Å) bonds per nm², for the two new faces together.", "The slab is bare and stoichiometric. A learned potential (PET-OMat) chose its cut and starting positions, from which r²SCAN relaxed it, with its middle held. A reconstruction may have been missed, and no other thickness was tried.", "The values leave out spin–orbit coupling.", "The remaining notes are on the crystal's structure and ground state.", "Pr is calculated as trivalent, with its 4f electrons held in the core, so their moment and levels are left out. Its PAW file is pslibrary's, regenerated with an added f projector that was set by agreement with VASP.", "The ground state's values with spin–orbit coupling are our DFT code's without it, plus the changes that VASP finds in r²SCAN, since our DFT code can't add it with our PAW files that hold 4f electrons in the core."], "values": {"surface_energy_J_per_m2": 1.03, "work_function_eV": 2.95, "tensile_surface_stress_averaged_over_directions_N_per_m": 0.7, "outer_atoms_move_out_from_slab_middle_A": {"Pr": -0.23, "Sn": -0.01}}, "structure": {"cell": {"a": 4.484, "b": 16.769, "c": 4.571}, "sites": [["Pr", "4i", 0, 0.3574, 0], ["Sn", "2a", 0, 0, 0], ["Sn", "2c", 0.5, 0, 0.5], ["Sn", "4j", 0, 0.1912, 0.5]], "relaxed_in": "r²SCAN", "starting_structure": "a calculated one from the Materials Project", "slab": {"atoms": 36, "thickness_A": 13.7, "surface_cell": {"a": 4.48, "b": 16.77, "gamma": 90.0}}}, "ground_state": {"method": "r²SCAN", "program": "our DFT code", "energy_above_hull_meV_per_atom": 0, "magnetic_order_without_4f_moments": "none"}, "notes_on_the_results": {"notes": ["Another cut of this face gives 1.06 J/m², as the mean of its two sides.", "Another cut of this face gives 0.99 J/m²."]}, "run_times": {"this_property": ["The learned potential PET-OMat, first guess at the structure, which DFT may not use (6 atoms): 7 s on 4 vCPUs (Intel Xeon).", "The learned potential PET-OMat, screening and relaxations of candidate slabs, 3 runs (at most 112 atoms): from 46 s (1 face) to 4.0 min (14 faces) on 16 vCPUs, summing to 6.7 min.", "Our DFT code, r²SCAN relaxation in a fixed cell, 6 runs (cell with vacuum): from 9 s (12 atoms, 72 k-points, 5 steps) to 3.4 min (48 atoms, 24 k-points, 10 steps) on 16 vCPUs, summing to 8.2 min.", "Our DFT code, r²SCAN single point, 11 runs: from 22 s (6 atoms, 1,260 k-points) to 3.9 min (48 atoms, 48 k-points, cell with vacuum) on 16 vCPUs (Intel Xeon), summing to 12 min.", "Together these used 7.2 vCPU-hours.", "These runs were for 6 cuts of its faces together."]}}